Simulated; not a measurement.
{"film": "hydrogenated amorphous silicon carbonitride (SiCN:H) with 39% H", "gas": "He", "method": "Plane-wave PAW DFT in VASP 6.6.1, at Γ, in fixed periodic cells with one neutral molecule or atom of the gas. The learned potential PET-MAD-S 1.6, with D3, proposed the sites and paths, and chose the optimiser's steps. Any structure here was then relaxed on r²SCAN+rVV10's own forces, with a cutoff of 400 eV and VASP's standard PAW datasets for most non-metals. Those settings also gave the vibrations, and leave multiple bonds such as N₂'s about 1% too long. Energies are single points at those structures, with more accurate datasets and a cutoff of 600 eV, in r²SCAN+rVV10, rev-vdW-DF2, PBE0-D3(BJ) and r²SCAN. The last lacks long-range dispersion, and any of them may prefer another site or path than the first's. Spin is assumed to be absent. Energies have no zero-point or thermal term, unless they say so.", "cells": "The film is modelled by 5 periodic cells, with no surface, which were chosen from 12 for a low energy and a wide gap. Each was built from chosen groups, with no dangling bond, by Wooten, Winer and Weaire's bond switching on our own rough springs, at a chosen 1.9 g/cm³, so its chemistry is assumed, and a deposited film has more defects. The learned potential PET-MAD-S 1.6 then relaxed each, with or without a brief anneal, and kept whichever of 50 or more local disturbances lowered it, and r²SCAN+rVV10 relaxed it to zero stress. This case tried 5 of them, with their atoms relaxed again in VASP.", "check_against_measurements": "This case has no verdict of its own. r²SCAN+rVV10's medians, with zero-point energy, were compared with measurements by marks that were set beforehand. Plain, melt-quenched amorphous SiO₂ passes, against silica glass. For He, Ne, H₂, O₂, Ar and N₂ the barriers to diffusion are off by 0.11 eV (14%) on average, and the permeabilities, at 200 to 1,000 °C, by a factor of 5. With Kr too, the permeabilities' activation energies are off by 0.16 eV (19%). Ar's barriers are too high, and O₂'s and N₂'s too low. SiO₂ of ordinary density that was built by bond switching is too open: its permeabilities are about 30 times too high, and their activation energies just miss their mark of 25%. A looser set of four barriers to diffusion, whose real films may differ from these cells, is off by 44%, and misses its mark of 35%. He's in amorphous ZrSiO₄ is within 1%, and water's is too low by under 10% in SiO₂ and by about a quarter in porous SiCOH, but H₂'s in hydrogenated carbon is six times too high. Against membranes that probably have pores or defects, with no mark, the activation energies of He and H₂ in SiC:H are six to eight times too high, and in the most methylated SiCOH, He's is about 20% too high and CO₂'s a third of the measured one. So a deposited film may pass a gas far more easily than these cells do.", "known_errors": "These are of the barrier to permeation in r²SCAN+rVV10, with percentages of the values' mean size. A case's cells scatter by 0.42 eV (37%) on average, as a standard deviation, so a median of five is itself rough. In cells of 22 films, nearly all of light elements, eight k-points or single points in a second code (our DFT code) each moved it by under 0.01 eV (under 1%) on average. Relaxing at the final settings moved it by 0.02 eV (1%), mostly through one cell that fell by a fifth. In the learned potential, eight copies of the cell with one molecule lowered it by 0.04 eV (3%) on average, and by up to 0.12 eV, in the 20 that converged. A harder search from another seed gave the same value, to 0.03 eV, in 24 of 28 cells, a lower one in two, a higher one in one, and no path in one. ", "film_alone": {"atoms_in_a_cell": {"Si": 36, "N": 22, "C": 28, "H": 54}, "density_g_per_cm3": 1.9, "median_gap_at_Γ_eV": {"r²SCAN+rVV10": 3.89, "rev-vdW-DF2": 3.31, "PBE0-D3(BJ)": 5.46, "r²SCAN": 3.99}}, "definitions": "A cell's path is the lowest that was found on which the gas can go on without end, in any one direction, through the periodic film. A window is a narrow place between two voids, and a top is a maximum of the energy along a path. The barrier to permeation is the highest top's energy minus the free gas's, and is negative where the whole path lies below that. The barrier to diffusion is that top's energy minus the cell's lowest site's, for a gas that has come to equilibrium among the sites. The gas has to stay whole, with no new covalent bond, though it may bind to a metal's ion, and H₂O, NH₃, HF and H₂ to any cation. Nothing here includes pinholes, cracks, grain boundaries, pores wider than a cell or transport after a reaction, any of which can carry far more in a real film. The potential searched the windows, dropping any hop in which the gas reacts, and it alone shows that a path joins up. DFT converged those of its tops that could be the highest, and their rivals, and then relaxed to both sides of the highest. A ring is a loop of the film's bonds at that top. The gas is followed in straight lines from the top to the minima on both sides, and may cross the smallest ring well before or after the top, which counts only if that ring is still whole. A larger ring is also named if one was found around the gas at the top. A top's lowest vibration is taken for the one along the path, and is left out. The gas's vibrations are harmonic, with the film held. One whose force constant is negative or under 0.05 eV/Å² is listed as soft, and is raised to that wherever it's used. The film's strain energy is that of its atoms as they stand, with the gas taken away, minus the relaxed film's. Two of the film's atoms count as bonded up to 0.33 Å beyond their covalent radii's sum, but not a metal to a metal, Si or Ge, nor two cations that only share an edge. A bond is listed as broken or made only if their distance also changes by more than 0.5 Å.", "cells_with_a_value": 5, "median_barrier_to_permeation_eV": {"r²SCAN+rVV10": 0.12, "rev-vdW-DF2": 0.13, "PBE0-D3(BJ)": 0.09, "r²SCAN": 0.16}, "methods_with_dispersion_agree_on_that": {"on_the_sign": true, "spread_eV": 0.04, "as_a_percent_of_r²SCAN+rVV10's": 33}, "median_barrier_to_diffusion_eV": {"r²SCAN+rVV10": 0.15, "rev-vdW-DF2": 0.17, "PBE0-D3(BJ)": 0.13, "r²SCAN": 0.15}, "r²SCAN+rVV10's_medians_with_the_gas's_zero-point_energy_eV": {"permeation": 0.15, "diffusion": 0.16}, "rough_permeability": {"about": "By transition-state theory at each cell's highest top alone: (kT/h) × (q_top/q_gas) × exp(−E/kT) × L²/(3V) ÷ RT. E is the barrier to permeation with no zero-point energy, L the path's repeat and V the cell's volume. q_top is the partition function of the gas's vibrations there, less the lowest, and q_gas the free ideal gas's in a unit volume, both from the bottoms of their wells. Every method takes r²SCAN+rVV10's vibrations. For a dilute gas, the flux through a film is this times the difference in pressure, divided by the thickness. It leaves out other paths and tops, tunnelling, the film's own motion and any change in the film on heating. It's therefore uncertain by a power of ten at best, and by many where the barrier is high, the film is cold or the cells differ.", "median_log10_of_mol_per_m_s_Pa": {"25 °C": {"r²SCAN+rVV10": -15.3, "rev-vdW-DF2": -15.4, "PBE0-D3(BJ)": -14.6, "r²SCAN": -15.9}, "200 °C": {"r²SCAN+rVV10": -14.4, "rev-vdW-DF2": -14.4, "PBE0-D3(BJ)": -14.0, "r²SCAN": -14.8}, "400 °C": {"r²SCAN+rVV10": -13.9, "rev-vdW-DF2": -13.9, "PBE0-D3(BJ)": -13.6, "r²SCAN": -14.2}}, "r²SCAN+rVV10's_in_each_cell": {"25 °C": [-13.9, -15.7, -15.3, -14.8, -20.6], "200 °C": [-13.4, -14.7, -14.4, -14.1, -17.8], "400 °C": [-13.2, -14.1, -13.9, -13.7, -16.4]}}, "by_cell": {"cell 1": {"search": "The potential tried 71 windows and relaxed 11 hops among 31 sites, in 3,681 force calls. The path repeats after 11.6 Å. DFT was run at 1 of its 5 tops, and at 0 of rival paths.", "highest_top": {"energy_above_the_free_gas_eV": {"r²SCAN+rVV10": 0.05, "rev-vdW-DF2": 0.05, "PBE0-D3(BJ)": 0.03, "r²SCAN": 0.09}, "r²SCAN+rVV10": {"zero-point_energy_above_the_free_gas's_eV": 0.02, "gas's_wavenumbers_per_cm": [160, 230], "nearest_contacts_Å": "He···H 2.24, He···H 2.26, He···H 2.57, He···H 2.63, He···H 2.64, He···H 2.85", "gas's_Bader_charge": -0.02, "from_its_centre_to_the_untouched_film's_nearest_atom_Å": 2.11, "film's_largest_move_Å": "H 0.14", "film's_strain_energy_eV": 0.01, "film's_bonds_changed": "none", "film's_atoms_within_4_Å_of_that_centre": "H -1.89 1.13 0.42; H 1.37 -1.80 0.04; H -1.67 -0.61 -1.86; H 2.29 1.26 -0.28; H 1.08 2.37 0.39; H 2.04 1.34 1.47; H 0.46 -2.47 1.41; C 2.08 1.94 0.56; H -0.43 1.63 -2.42; C -2.59 1.45 -0.36; C 1.41 -2.52 0.86; Si -3.00 -0.05 -1.49; H 2.21 -2.20 1.55; H -1.84 -2.95 -0.56; N -1.01 2.43 -2.68; Si -1.95 3.01 -1.29; H -3.51 1.77 0.15; H -3.12 -1.46 1.91; H 3.48 -1.66 -0.86; H 0.04 -3.75 -1.26"}}, "barrier_to_diffusion_eV": {"r²SCAN+rVV10": 0.08, "rev-vdW-DF2": 0.1, "PBE0-D3(BJ)": 0.07, "r²SCAN": 0.09}, "the_step_across_that_top_in_r²SCAN+rVV10": {"gas's_move_Å": 6.8, "film's_largest_move_Å": 0.0, "smallest_ring_found_that_the_gas_passes_through": "Si₁₂C₆N₆", "top_above_the_minima_on_its_two_sides,_at_the_relaxations'_settings_eV": [0.07, 0.08]}}, "cell 2": {"search": "The potential tried 71 windows and relaxed 9 hops among 25 sites, in 3,622 force calls. The path repeats after 11.3 Å. DFT was run at 2 of its 3 tops, and at 0 of rival paths.", "highest_top": {"energy_above_the_free_gas_eV": {"r²SCAN+rVV10": 0.14, "rev-vdW-DF2": 0.16, "PBE0-D3(BJ)": 0.11, "r²SCAN": 0.17}, "r²SCAN+rVV10": {"it_is": "a converged saddle", "zero-point_energy_above_the_free_gas's_eV": 0.03, "gas's_wavenumbers_per_cm": [210, 340], "nearest_contacts_Å": "He···H 2.04, He···H 2.25, He···H 2.25, He···H 2.26, He···H 2.48, He···H 2.56", "gas's_Bader_charge": -0.02, "from_its_centre_to_the_untouched_film's_nearest_atom_Å": 1.98, "film's_largest_move_Å": "H 0.29", "film's_strain_energy_eV": 0.03, "film's_bonds_changed": "none", "film's_atoms_within_4_Å_of_that_centre": "H 0.37 -1.23 1.58; H 0.43 1.93 -1.07; H -1.67 -1.51 0.17; H 0.06 0.59 -2.18; H 0.03 1.95 1.53; H 1.37 0.88 1.97; H -0.46 -2.48 -0.63; C 0.27 1.67 -2.12; C -1.54 -2.36 -0.51; C 1.09 1.93 1.82; C 0.00 -1.64 2.52; H 1.66 2.31 0.97; H -1.06 -1.36 2.63; H 1.19 1.83 -2.68; H -1.34 -1.21 -3.00; H 0.54 -1.15 3.34; H 1.90 -3.12 0.06; Si -2.34 -1.88 -2.10; H 2.75 -1.07 2.20; H -2.40 1.95 -2.19; H -3.36 -0.86 -1.73; H 0.29 3.94 0.01"}}, "barrier_to_diffusion_eV": {"r²SCAN+rVV10": 0.17, "rev-vdW-DF2": 0.21, "PBE0-D3(BJ)": 0.16, "r²SCAN": 0.17}, "the_step_across_that_top_in_r²SCAN+rVV10": {"gas's_move_Å": 5.4, "film's_largest_move_Å": 0.0, "smallest_ring_found_that_the_gas_passes_through": "Si₁₃C₁₀N₃", "top_above_the_minima_on_its_two_sides,_at_the_relaxations'_settings_eV": [0.17, 0.17]}}, "cell 3": {"search": "The potential tried 72 windows and relaxed 18 hops among 18 sites, in 4,251 force calls. The path repeats after 11.1 Å. DFT was run at 4 of its 5 tops, and at 0 of rival paths.", "highest_top": {"energy_above_the_free_gas_eV": {"r²SCAN+rVV10": 0.12, "rev-vdW-DF2": 0.13, "PBE0-D3(BJ)": 0.09, "r²SCAN": 0.16}, "r²SCAN+rVV10": {"it_is": "a converged saddle", "zero-point_energy_above_the_free_gas's_eV": 0.03, "gas's_wavenumbers_per_cm": [180, 300], "nearest_contacts_Å": "He···H 2.17, He···H 2.24, He···H 2.27, He···H 2.44, He···H 2.59, He···C 2.78", "gas's_Bader_charge": -0.02, "from_its_centre_to_the_untouched_film's_nearest_atom_Å": 1.88, "film's_largest_move_Å": "H 0.41", "film's_strain_energy_eV": 0.03, "film's_bonds_changed": "none", "film's_atoms_within_4_Å_of_that_centre": "H -0.39 1.48 -1.54; H -0.62 -2.00 0.81; H -1.75 0.86 1.16; H 2.06 0.00 1.30; H 2.54 -0.30 -0.36; C 0.13 -2.30 1.56; C 2.61 -0.71 0.66; H 0.07 -1.60 2.40; Si 1.83 -2.41 0.80; H -2.20 -2.04 -1.14; C -2.61 0.60 1.79; H -2.65 -0.50 1.87; Si -1.38 2.55 -1.81; H -0.76 -2.75 -1.91; H -1.40 -0.05 -3.17; H -3.03 0.91 -1.56; H 1.77 -2.78 -1.58; N 1.76 -3.27 -0.70; N -1.45 3.50 -0.24; C -1.86 -2.69 -1.95; H -0.16 -3.29 1.93; H 2.41 2.14 -2.08; N 1.50 3.62 0.69; N -2.88 1.75 -2.12"}}, "barrier_to_diffusion_eV": {"r²SCAN+rVV10": 0.15, "rev-vdW-DF2": 0.17, "PBE0-D3(BJ)": 0.13, "r²SCAN": 0.15}, "the_step_across_that_top_in_r²SCAN+rVV10": {"gas's_move_Å": 5.2, "film's_largest_move_Å": 0.3, "smallest_ring_found_that_the_gas_passes_through": "Si₁₂C₁₀N₂", "top_above_the_minima_on_its_two_sides,_at_the_relaxations'_settings_eV": [0.09, 0.12]}}, "cell 4": {"search": "The potential tried 73 windows and relaxed 30 hops among 23 sites, in 4,785 force calls. The path repeats after 11.6 Å. DFT was run at 5 of its 5 tops, and at 2 of rival paths.", "highest_top": {"energy_above_the_free_gas_eV": {"r²SCAN+rVV10": 0.09, "rev-vdW-DF2": 0.11, "PBE0-D3(BJ)": 0.07, "r²SCAN": 0.13}, "r²SCAN+rVV10": {"it_is": "a converged saddle", "zero-point_energy_above_the_free_gas's_eV": 0.03, "gas's_wavenumbers_per_cm": [210, 290], "nearest_contacts_Å": "He···H 2.09, He···H 2.09, He···H 2.16, He···H 2.47, He···H 2.47, He···H 2.58", "gas's_Bader_charge": -0.02, "from_its_centre_to_the_untouched_film's_nearest_atom_Å": 1.96, "film's_largest_move_Å": "H 0.25", "film's_strain_energy_eV": 0.01, "film's_bonds_changed": "none", "film's_atoms_within_4_Å_of_that_centre": "H -0.55 -0.86 1.82; H -1.75 0.36 -1.09; H 2.16 -0.01 -0.05; H -1.90 -1.51 -0.44; H 1.61 0.05 1.87; H 1.22 1.92 -1.21; H 0.68 -2.56 -1.10; N -1.30 -0.70 2.49; C -2.19 1.28 -1.46; C -2.87 -1.43 0.07; C 0.70 2.43 -2.03; Si -2.78 -0.38 1.66; N -2.68 1.35 1.30; Si -1.07 2.76 -1.56; H 0.78 1.79 -2.92; C 2.08 -0.08 2.85; H 0.64 -3.03 1.78; Si 3.59 -0.38 -0.18; H -0.39 3.65 0.55; N 1.62 -2.78 1.87; C 1.10 -3.55 -0.85; Si -3.43 1.79 -0.21; H 1.50 0.54 3.53; N -1.11 3.77 -0.16; H -3.08 -2.45 0.42"}}, "barrier_to_diffusion_eV": {"r²SCAN+rVV10": 0.11, "rev-vdW-DF2": 0.15, "PBE0-D3(BJ)": 0.1, "r²SCAN": 0.11}, "the_step_across_that_top_in_r²SCAN+rVV10": {"gas's_move_Å": 5.0, "film's_largest_move_Å": 0.1, "smallest_ring_found_that_the_gas_passes_through": "Si₁₃C₉N₄", "top_above_the_minima_on_its_two_sides,_at_the_relaxations'_settings_eV": [0.11, 0.1]}}, "cell 5": {"search": "The potential tried 72 windows and relaxed 13 hops among 29 sites, in 6,794 force calls. The path repeats after 11.5 Å. DFT was run at 1 of its 5 tops, and at 1 of rival paths.", "highest_top": {"energy_above_the_free_gas_eV": {"r²SCAN+rVV10": 0.42, "rev-vdW-DF2": 0.47, "PBE0-D3(BJ)": 0.37, "r²SCAN": 0.46}, "r²SCAN+rVV10": {"it_is": "a converged saddle", "zero-point_energy_above_the_free_gas's_eV": 0.05, "gas's_wavenumbers_per_cm": [190, 570], "nearest_contacts_Å": "He···H 1.93, He···H 1.94, He···H 2.02, He···H 2.15, He···H 2.30, He···C 2.39", "gas's_Bader_charge": -0.03, "from_its_centre_to_the_untouched_film's_nearest_atom_Å": 1.76, "film's_largest_move_Å": "H 0.18", "film's_strain_energy_eV": 0.07, "film's_bonds_changed": "none", "film's_atoms_within_4_Å_of_that_centre": "H 0.39 1.32 1.36; H 0.42 -1.19 -1.47; H 0.23 -1.82 0.84; H -1.03 0.40 1.84; H -0.81 -0.13 -2.15; C 0.18 -0.56 -2.32; C -0.55 1.38 1.91; H -0.60 2.02 -1.35; H 0.91 0.26 -2.37; H -2.18 -1.86 -0.95; C 0.09 -2.89 1.05; C -1.23 2.76 -0.85; Si -1.55 2.67 0.98; N -1.77 -2.69 -1.38; H -0.63 -2.93 1.88; H 2.08 3.04 0.66; Si -0.66 -3.70 -0.47; H 2.67 -2.69 -0.54; H -2.70 0.35 2.71; H -2.62 0.79 -2.71; H 2.45 -2.12 2.20; H -3.65 1.29 0.83"}}, "barrier_to_diffusion_eV": {"r²SCAN+rVV10": 0.45, "rev-vdW-DF2": 0.52, "PBE0-D3(BJ)": 0.41, "r²SCAN": 0.46}, "the_step_across_that_top_in_r²SCAN+rVV10": {"gas's_move_Å": 7.0, "film's_largest_move_Å": 0.1, "smallest_ring_found_that_the_gas_passes_through": "Si₁₂C₅N₇", "top_above_the_minima_on_its_two_sides,_at_the_relaxations'_settings_eV": [0.43, 0.46]}}}, "run_times": ["r²SCAN+rVV10 relaxation and vibrations of the free gas, in VASP (1 atoms): 45 s on 16 vCPUs (AMD EPYC).", "single points in r²SCAN+rVV10, then rev-vdW-DF2, then r²SCAN, then PBE0-D3(BJ), in VASP, 16 runs (1 to 141 atoms): 185 to 1,435 s each on 16 vCPUs (AMD EPYC, Intel Xeon).", "r²SCAN+rVV10 relaxation of the film alone, in VASP, 5 runs (140 atoms): 214 to 271 s each on 16 vCPUs (AMD EPYC, Intel Xeon).", "the search for sites and paths with the learned potential PET-MAD-S 1.6, 5 runs (141 atoms): 938 to 1,975 s each on 16 vCPUs (AMD EPYC).", "r²SCAN+rVV10 relaxation of the gas at a site, in VASP, 20 runs (141 atoms): 110 to 621 s each on 16 vCPUs (AMD EPYC, Intel Xeon).", "r²SCAN+rVV10 search for the saddle at a top, in VASP, 16 runs (141 atoms): 260 to 1,433 s each on 16 vCPUs (AMD EPYC, Intel Xeon).", "r²SCAN+rVV10 relaxations from both sides of the highest top, in VASP, 5 runs (141 atoms): 947 to 1,750 s each on 16 vCPUs (AMD EPYC, Intel Xeon).", "single points in r²SCAN+rVV10, in VASP, 10 runs (140 atoms): 210 to 523 s each on 16 vCPUs (AMD EPYC, Intel Xeon).", "r²SCAN+rVV10 vibrations of the gas in the held film, in VASP, 10 runs (141 atoms): 259 to 529 s each on 16 vCPUs (AMD EPYC, Intel Xeon)."]}